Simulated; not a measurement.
{"formula": "La4Pd12Ge", "space_group": "Im-3m", "property": "optical response and colour of a metal", "method": {"name": "r²SCAN", "program": "dft", "known_error": "In our tests on 21 metals, its reflectance near 633 nm missed the measured one by 4 percentage points in the median, but by 19 to 28 in copper, TiN and AuAl₂, and in an earlier test by 38 in VN."}, "notes": ["The spectrum is that of independent particles, without local fields or spin–orbit coupling. The free electrons' damping isn't calculated, but taken as 0.1 eV. The transitions between bands are smeared by 0.1 eV, and their lifetimes, which would smooth peaks and dips, are left out.", "A reflectance is a flat surface's at normal incidence, and the colour is that of its mirror reflection in daylight. They and ε are means over polarisations. The film is free-standing and has that mean ε, and the sunlight is AM1.5G. The sphere is far smaller than the wavelength, and a value for a range is a mean over photon energy. The dip is the lowest clear local minimum from 390 to 750 nm, and its place is only rough.", "r²SCAN misplaces the f levels of La, so the transitions from or to them are unreliable.", "The lowest plasmon is taken as the first energy at which ε₁ rises through zero with an ε₂ under 2, or under 5 if that zero is sharp. The strongest peak of energy loss can lie far higher. Over 8 eV ε₁ often grazes zero, so the plasmon can be many eV wide, and another zero could have counted. Its energy hasn't been tested against measurement."], "structure": {"cell": {"a": 8.606}, "sites": [["La", "8c", 0.25, 0.25, 0.25], ["Pd", "12d", 0.25, 0, 0.5], ["Pd", "12e", 0.2893, 0, 0], ["Ge", "2a", 0, 0, 0]], "relaxed_in": "r²SCAN", "starting_structure": "a guess, made by putting other elements into another crystal's structure, and relaxing or resizing it with learned potentials"}, "values": {"unscreened_plasma_energy_of_free_electrons_eV": 3.34, "lowest_plasmon_eV": 10.43, "interband_onset_eV": null, "reflectance_percent": {"450 nm": 49, "550 nm": 46, "633 nm": 43, "650 nm": 42}, "permittivity_at_633_nm": {"ε1": 9.5, "ε2": 15}, "dip_in_reflectance": {"wavelength_nm": 670, "reflectance_percent": 42}, "interband_ε2": {"0.5 eV": 44, "0.75 eV": 21, "1 eV": 19, "1.25 eV": 22, "1.5 eV": 17, "2 eV": 15, "3 eV": 18, "5 eV": 9.4}, "colour_CIELAB": {"L*": 73, "a*": -1, "b*": -3, "C*": 3}, "sunlight_absorbed_by_an_opaque_piece_percent": 51, "daylight_through_a_10_nm_film_percent": 26, "absorption_of_a_small_sphere_in_water_um2_per_um3": {"400 to 700 nm": 11, "700 to 1350 nm": 6.1}, "mean_interband_ε2_from_800_to_2500_nm": 23}, "ground_state": {"method": "r²SCAN", "program": "dft", "energy_above_hull_meV_per_atom": 0, "magnetic_order": "none"}, "notes_on_the_results": {"notes": ["The mean ε₁ first rises through zero at 0.85 eV, but with an ε₂ of 19 that is too damped to count as a plasmon. The lowest zero that is sharp, or has little loss, is the plasmon at 10.43 eV.", "Up to 8 eV, the mean ε₂ of the transitions between bands has a local peak of 19 at 2.8 eV. It is already over 1 at 0.3 eV, the lowest energy that is looked at, so no onset is given. A clear window, in which it stays under 1 just above the plasmon, is looked for only where the plasmon lies under 5 eV.", "The absorption of a small sphere of it in water has no strong, clear peak between 0.5 and 5 eV, but rises to 55 μm² per μm³ by 5 eV. The sphere's plasmon needs ε₁ near −3.5 and a small ε₂."]}, "run_times": {"this_property": ["r²SCAN single point with independent-particle optics (17 atoms, 6×6×6 k-mesh, 340 bands, k·p interpolation between the k-points): 3.5 min on 4 vCPUs (AMD EPYC)."]}}